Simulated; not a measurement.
{"formula": "In6MoO12", "space_group": "R-3", "property": "point defect", "of": {"defect": "N on O's site", "site": ["O", "18f", 0.0172, 0.1768, 0.8814]}, "method": {"name": "r²SCAN supercell at one k-point, searched from several starting structures in PBEsol, corrected for its size, and set against HSE06's band edges", "program": "VASP 6.6.1, with our DFT code for the band edges and the permittivity, and pydefect 0.10.1 for the correction", "known_error": "Twenty-four acceptors' levels were 0.26 eV from measured ones on average, and mostly too deep; formation energies were 0.5 eV off for Schottky and Frenkel pairs, nearly all in halides, and a like calculation of neutral oxygen vacancies was 0.8 eV off."}, "notes": ["No charge more positive than +3 was calculated, though it may reach one, so a level may be missing, and the formation energy too high. Only the nearest neighbours are listed, so longer bonds may be left out. In such a compound of Mo, HSE06's gap may be too wide as well as too narrow, and the levels' depths err with it. The edges' error also passes into the formation energies of charged states, and of those with a shallow or localised carrier.", "The remaining notes are on the crystal's structure and ground state.", "The gap in r²SCAN is typically 20 to 30% too narrow, by our tests."], "caution": "Some of these results are doubtful; see the notes after them.", "structure": {"cell": {"a": 9.508, "c": 8.951}, "sites": [["In", "18f", 0.0336, 0.2497, 0.6445], ["Mo", "3a", 0, 0, 0], ["O", "18f", 0.0172, 0.1768, 0.8814], ["O", "18f", 0.0195, 0.2187, 0.3946]], "relaxed_in": "r²SCAN", "starting_structure": "a calculated one from the Alexandria database"}, "values": {"host_band_gap_eV": 3.67, "stable_charges": [3, -1], "further_charges_may_be_stable": true, "transition_levels": [{"charges": "+3/-1", "above_valence_band_eV": 2.02, "below_conduction_band_eV": 1.65}], "formation_energy_with_fermi_level_at_valence_band_top_eV": {"+3": -3.09, "+2": -1.04, "+1": 1.25, "0": 3.58, "-1": 4.97}, "formation_energy_with_fermi_level_in_mid_gap_eV": null, "growth_for_these_energies": {"favours_the_defect": "most", "chemical_potentials_from_elements_at_0_K_eV": {"N": -1.03, "O": -2.17}, "in_equilibrium_with": ["the phases into which the crystal would decompose, in its place", "N₂ gas at 1000 K and 1 bar", "solid In₂O₃ from the Materials Project", "solid In₂Mo₃O₁₂ from the Materials Project", "solid MoO₂ from the Materials Project"]}}, "ground_state": {"method": "r²SCAN", "program": "our DFT code", "energy_above_hull_meV_per_atom": 32, "magnetic_order": "none"}, "notes_on_the_results": {"notes": ["Charges from +3 to −1 were calculated, in a supercell of 76 atoms whose images lie 9.5 Å apart. There, at one mean-value k-point, away from Γ, VASP relaxed 17 defect structures with PBEsol, and then, with r²SCAN, the best at each charge that the defect held. A relaxation stops, often at its first step in the second functional, once it is predicted to gain under 4 meV more in the first or 8 meV in the second, and that gain is counted. One that runs out of steps may have up to 50 meV left. The size correction (after Kumagai and Oba) uses a static permittivity of 21 to 99 by axis. Of two sites it is on the one that is lowest at a charge of −1, by 0.49 eV in PBEsol. Its other charges were started only there, and on another site its levels may differ.", "Aligned by the mean electrostatic potential, HSE06's valence-band top lies 0.74 eV below r²SCAN's, and its conduction-band bottom 0.20 eV above r²SCAN's, whose gap is 2.73 eV with the supercell's settings. Unless it is said below, a deep level stays put while those edges move, so its depth changes by that edge's shift.", "The level (+3/−1) takes more than one electron at once (negative U), and there the charge +2 lies 0.03 eV higher, +1 lies 0.31 eV higher and 0 lies 0.62 eV higher.", "At a charge of −1, it has 1 Mo at 1.75 Å and 2 In at 2.20 to 2.39 Å, where O had 1 Mo at 1.92 Å and 2 In at 2.21 to 2.29 Å. At a charge of +3, it has 2 O at 1.42 to 1.49 Å, 1 Mo at 1.98 Å and 1 In at 2.29 Å, where O had 1 Mo at 1.92 Å and 2 In at 2.21 to 2.29 Å (of which 1 In is now 3.64 Å away), and lies 1.4 Å off the site, and one O atom has moved 0.8 Å towards the defect's site.", "At a charge of +1 it or the atoms near it can rearrange, but the best such structure that was found misses being stable by 0.31 eV where it comes nearest: it has 1 O at 1.44 Å, 1 Mo at 1.84 Å and 1 In at 2.36 Å, where O had 1 Mo at 1.92 Å and 2 In at 2.21 to 2.29 Å (of which 1 In is now 3.51 Å away), and lies 1.0 Å off the site.", "These energies put the crystal 32 meV per atom above its competing phases of other formulas, so it is taken as level with them, which narrows the chemical potentials' range or fixes them.", "These numbers aren't settled, and are only for information. In mid-gap the formation energy came out at 2.41 eV.", "N₂ and O₂ are taken as no richer than at 1000 K and 1 bar, and all else is at 0 K. With the Fermi level less than 1.03 eV above the valence-band top its energy is below zero, so it would form until it had pushed the Fermi level back."]}, "run_times": {"this_property": ["Our DFT code, r²SCAN single point (19 atoms, 54 k-points): 9 s on 4 vCPUs (Intel Xeon 6975P-C).", "Our DFT code, HSE06 single point with band energies (19 atoms, 54 k-points, bands at 3 k-points): 57 s on 16 vCPUs (AMD EPYC).", "Our DFT code, r²SCAN single point with band energies (19 atoms, 100 k-points, bands at 4 k-points): 5 s on 16 vCPUs (Intel Xeon).", "Our DFT code, r²SCAN DFPT Γ-point phonons, permittivity and Born charges with their ground state (19 atoms, 81 k-points, further k-points of its own for the field's response): 62 s on 16 vCPUs (AMD EPYC).", "Our DFT code, r²SCAN DFPT Γ-point phonons with their ground state (19 atoms, 275 k-points): 84 s on 16 vCPUs (AMD EPYC).", "pydefect, finite-size charge corrections, 18 runs: 2 to 3 s each on 4 vCPUs, summing to 45 s.", "Its runs, timed or not, include those on the perfect crystal, and any on an element, but not those behind its hull of competing phases."]}}